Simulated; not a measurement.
{"formula": "Fe2ZrSi", "space_group": "Fm-3m", "property": "refractive index and optical absorption", "method": {"name": "r²SCAN by independent particles, moved to HSE06's gap, without excitons, local fields, phonons or spin–orbit coupling", "program": "dft"}, "notes": ["The onsets share the error of HSE06's gap. In our tests on eight compounds of Cr, Fe, Co or Ni without moments, HSE06's gap was always wider than the measured one, by 0.5 to 2.3 eV, about as much as it lay above plain r²SCAN's.", "The remaining notes are on the crystal's structure and ground state.", "r²SCAN puts the magnetic metals Cr, Fe and Co too low in energy beside many of their compounds, so one that has been made can seem unstable, most of all where that element is among its competing phases.", "In an intermetallic compound, boride, carbide or silicide of a transition metal, the gap in r²SCAN can be too wide as well as too narrow."], "caution": "Some of these results are doubtful; see the notes after them.", "structure": {"cell": {"a": 5.891}, "sites": [["Fe", "8c", 0.25, 0.25, 0.25], ["Zr", "4a", 0, 0, 0], ["Si", "4b", 0.5, 0.5, 0.5]], "relaxed_in": "r²SCAN", "starting_structure": "a calculated one from the Open Quantum Materials Database"}, "values": {"refractive_index_at_long_wavelengths": 4.26, "electronic_permittivity": 18.2, "refractive_index_at_589_nm": 5.43, "abbe_number": null, "onset_of_direct_absorption_at_1_per_μm_eV": 2.14, "onset_above_band_gap_eV": 0.03, "onset_of_direct_absorption_at_10_per_μm_eV": 2.21, "direct_absorption_at_589_nm_per_μm": 0, "efficiency_of_an_ideal_solar_cell_0.5_μm_thick_by_direct_absorption_percent": 19.4}, "ground_state": {"method": "r²SCAN", "program": "dft", "energy_above_hull_meV_per_atom": 257, "magnetic_order": "none"}, "notes_on_the_results": {"notes": ["The shift to HSE06's gap, of 1.31 eV, is probably set by d or f levels. It would then be false for the other transitions, and this spectrum far from the real one.", "Every transition is moved up by 1.31 eV, which makes the least direct gap 2.14 eV, as in HSE06. The band gap in HSE06 is 2.10 eV, and without phonons nothing is absorbed between the two.", "The transition across r²SCAN's least direct gap, at Γ, is weak: its Kane energy 2|p|²/m is 0.92 eV, as a mean over polarisations. Several states lie at each end, and the Kane energy is summed over those at one end. The first transition at that point whose mean Kane energy is 1 eV or more lies 1.51 eV higher. But absorption is strong just above that gap, so the transition across the least direct gap doesn't describe the edge.", "Up to 9 eV, the mean ε₂, smoothed by 0.1 eV, has peaks of 18 at 2.8 eV, 35 at 3.7 eV and 26 at 4.8 eV.", "The index rises by 0.6774 from 656 to 486 nm, for an Abbe number of 6.6, which doesn't count, since the crystal absorbs at or near those wavelengths.", "Sunlight (AM1.5G) offers 12.4 mA/cm² above the band gap of 2.10 eV, of which a film 500 nm thick on a mirror, with no reflection at its front, absorbs 11.7. With only the radiative loss of a perfect absorber with that gap, a film's efficiency would be 19.4%. That is as uncertain as the absorption near the edge.", "The shift exceeds the gap that it corrects, so the strength of the absorption near the edge is uncertain."], "on_the_method": {"known_error": "In our test on pyrite, in which so large a shift was set by d levels, this method put the edge of absorption over 1 eV too high."}}, "run_times": {"this_property": ["HSE06 single point with band energies (4 atoms, 7×7×7 k-mesh, bands at 3 k-points): 6 s on 16 vCPUs (AMD EPYC).", "r²SCAN single point with independent-particle optics (4 atoms, 9×9×9 k-mesh, 52 bands, k·p interpolation between the k-points): 18 s on 4 vCPUs (AMD EPYC).", "r²SCAN single point with independent-particle optics (4 atoms, 9×9×9 k-mesh, 1 k-point for the optics, 21 empty bands): 6 s on 4 vCPUs (AMD EPYC).", "Together these used 3.2 vCPU-minutes."]}}